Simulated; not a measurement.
{"formula": "Ag3TeSe2", "space_group": "P2_1/m", "property": "orbital make-up of the electronic states", "method": {"name": "r²SCAN+rVV10, with Löwdin's projections of the states", "program": "our DFT code", "known_error": "In our tests on 61 crystals, our DFT code and VASP agreed within 0.05 eV on a centre and 1 point on a share nine times in ten, but another choice of orbitals often changes a share by 10 to 60% of itself, and typically moves a centre by 0.1 eV, or by 0.3 for an early metal's d and 0.7 for a metal's p."}, "notes": ["Our DFT code projects the states on free atoms' orbitals, made orthogonal by Löwdin's method, and our own script averages over energy, so counts and shares are approximate.", "A shell's centre is the mean energy of the middle 80% of its filled states, over all its element's atoms, and its marks are the means around their 10% and 90% points. Its count includes its share of the bonds, so a formally empty shell has one too.", "Energies are from the Fermi level, and states are counted down to −12 eV, or −17 for Te 5s, Te 5p and Se 4p. A shell may have gaps between its marks, so its centre is a mean and needn't be a level. Weight in a distant band can pull a mark far out, and the centre too.", "Densities of states are of both spins, and are converged to about 5%, except beside narrow peaks and in dips. Those at the Fermi level are averaged over about 0.1 eV, so beside a steep edge they take in its tail.", "The rest of the states lies in shells that aren't named, such as most elements' outer s, or in no orbital, as between the atoms. Most metals' empty p shells aren't projected on, so their neighbours' counts and shares take in part of that weight.", "These states are calculated without spin–orbit coupling, which would split Se 4p and Te 5p."], "structure": {"cell": {"a": 7.438, "b": 4.438, "c": 9.333, "beta": 108.77}, "sites": [["Ag", "2e", 0.0415, 0.25, 0.1105], ["Ag", "2e", 0.0646, 0.25, 0.4381], ["Ag", "2e", 0.4417, 0.25, 0.9015], ["Te", "2e", 0.7084, 0.25, 0.517], ["Se", "2e", 0.7249, 0.25, 0.1974], ["Se", "2e", 0.7584, 0.25, 0.8151]], "relaxed_in": "r²SCAN+rVV10", "starting_structure": "a calculated one from the Alexandria database"}, "values": {"filled_shells": {"Ag 4d": {"electrons_per_atom": 9.8, "centre_eV": -4.05, "lower_mark_eV": -5.2, "upper_mark_eV": -2.5}, "Te 5s": {"electrons_per_atom": 1.9, "centre_eV": -11.2, "lower_mark_eV": -13.6, "upper_mark_eV": -6.1}, "Te 5p": {"electrons_per_atom": 4.1, "centre_eV": -3.06, "lower_mark_eV": -5.9, "upper_mark_eV": -0.6}, "Se 4p": {"electrons_per_atom": 4.7, "centre_eV": -2.85, "lower_mark_eV": -5.4, "upper_mark_eV": -0.5}}, "states_at_the_fermi_level_per_eV_per_atom": 0.36, "mean_states_per_eV_per_atom_in_ranges_from_the_fermi_level": {"−1.5 to 0 eV": 0.7, "−0.3 to 0 eV": 0.47, "0 to 0.3 eV": 0.33, "0 to 1.5 eV": 0.14}, "shares_at_the_fermi_level_percent": {"Se 4p": 48, "Te 5p": 24, "Ag 4d": 21, "Te 5s": 1, "the rest": 6}, "states_at_the_fermi_level_per_eV_per_atom_of_its_element": {"Ag 4d": 0.15, "Te 5s": 0.012, "Te 5p": 0.53, "Se 4p": 0.53}}, "ground_state": {"method": "r²SCAN+rVV10", "program": "our DFT code", "energy_above_hull_meV_per_atom": 68, "magnetic_order": "none"}, "notes_on_the_results": {"notes": ["Within 1.5 eV of the Fermi level the density of states, per eV and atom and averaged over about 0.1 eV, is highest (0.83) at −1.15 eV. Within 1.5 eV of the Fermi level it is lowest (0.040) at +0.95 eV.", "The remaining notes are on the crystal's structure and ground state.", "The crystal's relaxation began in space group P-1 with 12 atoms in the primitive cell, and ended within 0.03 Å of the higher symmetry of space group P2_1/m."]}, "run_times": {"this_property": ["Our DFT code, r²SCAN+rVV10 single point with density of states (12 atoms, 160 k-points, 1,200-point k-mesh for the density of states): 2.0 min on 16 vCPUs (AMD EPYC)."]}}